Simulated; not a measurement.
{"formula": "LiAcTh2N4", "space_group": "Cmcm", "property": "band gap", "method": {"name": "HSE06, without phonons or spin–orbit coupling, but for the values that name the coupling", "program": "dft", "known_error": "In our tests on 150 semiconductors to which it gave 1 to 4 eV, HSE06 missed the measured gap by 0.3 eV on average, and was up to about 1 eV too narrow in ionic ones."}, "notes": ["The change that spin–orbit coupling makes to the gap is from HSE06 made self-consistent with it.", "In our tests on 16 gaps under 4 eV, HSE06 with the coupling was 0.2 eV narrower than measured on average, and it can be 1 eV narrower in an ionic crystal.", "Coordinates of k are in the reciprocal axes of the conventional cell."], "values": {"band_gap_eV": 1.49, "gap_type": "indirect", "valence_top_at": "zone-boundary point k = (0.5, 0.5, 0)", "conduction_bottom_at": "zone-boundary point k = (0, 1, 0)", "least_direct_gap_eV": 1.79, "least_direct_gap_at": "zone-boundary point k = (0, 1, 0)", "band_gap_with_spin_orbit_eV": 1.14, "least_direct_gap_with_spin_orbit_eV": 1.5}, "structure": {"cell": {"a": 3.69, "b": 11.975, "c": 11.966}, "sites": [["Li", "4c", 0, 0.1666, 0.25], ["Ac", "4c", 0, 0.8982, 0.25], ["Th", "8f", 0, 0.3673, 0.5599], ["N", "4a", 0, 0, 0], ["N", "4c", 0, 0.5548, 0.25], ["N", "8f", 0, 0.2594, 0.1117]], "relaxed_in": "r²SCAN", "starting_structure": "a calculated one from the Alexandria database"}, "ground_state": {"method": "r²SCAN", "program": "dft", "energy_above_hull_meV_per_atom": 0, "band_gap_eV": 0.87, "band_gap_with_spin_orbit_eV": 0.58, "magnetic_order": "none"}, "run_times": {"this_property": ["HSE06 single point with band energies (16 atoms, 96 k-points, bands at 1 k-point): 23 s on 32 vCPUs (AMD EPYC).", "HSE06 single point with band energies (16 atoms, 12 k-points, bands at 1 k-point): 14 s on 16 vCPUs (Intel Xeon).", "HSE06+SOC single point with band energies (16 atoms, 12 k-points, bands at 1 k-point): 4.7 min on 32 vCPUs (Intel Xeon).", "Together these used 2.8 vCPU-hours."]}}